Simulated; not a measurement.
{"formula": "ZnSe", "space_group": "R3m", "property": "electric field gradients and quadrupole couplings", "method": {"name": "r²SCAN", "program": "dft", "known_error": "In our tests on 74 crystals, 83 quadrupole couplings of various elements lay typically 10% from the measured ones, and within 25% four times in five, though small ones can be far off."}, "notes": ["The gradients are for atoms at rest. Vzz is the tensor's principal value of largest size. A coupling is the size of eQVzz/h, for the isotope's tabulated quadrupole moment Q (Stone, IAEA, INDC(NDS)-0833, 2021). A site's number counts its element's sites in the structure's order.", "The remaining notes are on the crystal's structure and ground state.", "The gap in r²SCAN is typically 20 to 30% too narrow, by our tests."], "values": {"sites": {"Zn1": {"Vzz_1e21_V_per_m2": 0.029, "asymmetry": 0.0, "Vzz_axis": "along c (towards a neighbouring Se)", "isotope": "67Zn", "quadrupole_coupling_size_MHz": 0.086, "highest_NQR_line_MHz": 0.026}, "Zn2": {"Vzz_1e21_V_per_m2": 0.059, "asymmetry": 0.0, "Vzz_axis": "along c (towards a neighbouring Se)", "isotope": "67Zn", "quadrupole_coupling_size_MHz": 0.175, "highest_NQR_line_MHz": 0.053}, "Zn3": {"Vzz_1e21_V_per_m2": 0.051, "asymmetry": 0.0, "Vzz_axis": "along c (towards a neighbouring Se)", "isotope": "67Zn", "quadrupole_coupling_size_MHz": 0.15, "highest_NQR_line_MHz": 0.045}, "Zn4": {"Vzz_1e21_V_per_m2": -0.041, "asymmetry": 0.0, "Vzz_axis": "along c (towards a neighbouring Se)", "isotope": "67Zn", "quadrupole_coupling_size_MHz": 0.122, "highest_NQR_line_MHz": 0.036}, "Zn5": {"Vzz_1e21_V_per_m2": 0.017, "asymmetry": 0.0, "Vzz_axis": "along c (towards a neighbouring Se)", "isotope": "67Zn", "quadrupole_coupling_size_MHz": 0.05, "highest_NQR_line_MHz": 0.015}, "Zn6": {"Vzz_1e21_V_per_m2": -0.037, "asymmetry": 0.0, "Vzz_axis": "along c (towards a neighbouring Se)", "isotope": "67Zn", "quadrupole_coupling_size_MHz": 0.108, "highest_NQR_line_MHz": 0.032}, "Se1": {"Vzz_1e21_V_per_m2": 0.21, "asymmetry": 0.0}, "Se2": {"Vzz_1e21_V_per_m2": 0.21, "asymmetry": 0.0}, "Se3": {"Vzz_1e21_V_per_m2": 0.057, "asymmetry": 0.0}, "Se4": {"Vzz_1e21_V_per_m2": 0.46, "asymmetry": 0.0}, "Se5": {"Vzz_1e21_V_per_m2": 0.037, "asymmetry": 0.0}, "Se6": {"Vzz_1e21_V_per_m2": 0.45, "asymmetry": 0.0}}}, "structure": {"cell": {"a": 4.004, "c": 58.965}, "sites": [["Zn", "3a", 0, 0, 0], ["Zn", "3a", 0, 0, 0.1112], ["Zn", "3a", 0, 0, 0.2224], ["Zn", "3a", 0, 0, 0.3889], ["Zn", "3a", 0, 0, 0.6112], ["Zn", "3a", 0, 0, 0.8334], ["Se", "3a", 0, 0, 0.0416], ["Se", "3a", 0, 0, 0.1528], ["Se", "3a", 0, 0, 0.264], ["Se", "3a", 0, 0, 0.4306], ["Se", "3a", 0, 0, 0.6528], ["Se", "3a", 0, 0, 0.8751]], "relaxed_in": "r²SCAN", "starting_structure": "a calculated one from the Alexandria database"}, "ground_state": {"method": "r²SCAN", "program": "dft", "energy_above_hull_meV_per_atom": 0, "magnetic_order": "none"}, "run_times": {"this_property": ["r²SCAN single point with electric field gradients (12 atoms, 196 k-points): 25 s on 4 vCPUs (AMD EPYC)."]}}